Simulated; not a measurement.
{"formula": "ZnTe", "crystal": "ZnTe", "space_group": "F-43m", "property": "how much a point defect lowers the lattice thermal conductivity", "of": {"defect": "a vacancy on Zn's site", "site": "4a (0, 0, 0)", "charge": -2, "unpaired_electrons": 0, "masses_amu": {"Zn": 65.4}, "1e20_per_cm3_as_percent_of_the_atoms": 0.29}, "series": ["Defects on Zn's site in ZnTe, at a charge of −2, as scatterers of heat", "A vacancy on Zn's site in ZnTe, at each charge, as a scatterer of heat", "A vacancy on Zn's site in different crystals, at a charge of −2, as a scatterer of heat"], "method": {"programs": "VASP 6.6.1 for the forces, phono3py 4.13 for three-phonon scattering and the Boltzmann equation, FourPhonon 1.3 for four-phonon scattering, and our own scripts for the sum over the three lowest branches, isotope scattering (by Tamura's formula), relaxations, force constants and T-matrix", "steps": ["The defect was relaxed in r²SCAN from only 3 starting structures, which ended within 0.01 eV of each other, and the lowest was kept, so a lower structure may have been missed. Its charge and spin were chosen to give a closed shell, and we haven't checked that this charge is the stable one at any Fermi level.", "It was relaxed in r²SCAN in supercells of 64 and 216 sites, and from r²SCAN's structure in HSE06 and in PBEsol in 64, each at that method's own lattice constants, in a uniform background charge. Since one k-point can distort a defect in the small supercell, r²SCAN relaxed it there with 4 symmetric ones, and the force that one alone then leaves was taken out of the other two methods' relaxations. Its distances and stretching constants are given for the large supercell in r²SCAN, and for the small one in the other two.", "In each of those, force constants were calculated for the first neighbours of the vacant site, and for any far-moved or spin-bearing atoms and their neighbours, by moves of ±0.02 Å, with symmetry used for equivalent atoms. In r²SCAN's small supercell that was done for the nearest 16 atoms, out to about the second neighbours, and every method takes the outer ones' part from there. HSE06 and PBEsol take the change from the small supercell to the large one from r²SCAN. Further out, to about 12 Å, the change in the force constants comes from the defect's strain and the pure crystal's third-order constants.", "Each phonon's rate of scattering is the T-matrix's, which holds to all orders for one defect in an endless crystal (after Mingo and others, 2010). It's averaged over the defect's orientations, multiplied by the concentration, and added to the phonon's other rates. A rate that is given for a frequency is a weighted mean over the phonons within about 12% of it, each scaled to it as the fourth power (or within about 20% and as the square, for the pure crystal's). So near a sharp resonance it can be far from the rate at that very frequency. Mass and bonds interfere, so their separate parts don't add up to the whole. A resonance here is a frequency at which one scattering channel's phase shift rises through an odd multiple of π/2, where that channel scatters as strongly as it can. It may be sharp or very broad, and is counted only if the shift goes on by at least 0.1π before it falls back. The shifts are found with the crystal's spectrum smoothed over about 0.2% of its highest frequency, so a resonance that needs a sharper feature of that spectrum, such as a flat band's edge, isn't counted. In 200 tests on coarser grids of frequencies and wavevectors, 96% gave the same result within 3%. In the others the lowest resonance moved by up to 60%, or was found on only one grid.", "The pure crystal was relaxed in each method, at 0 K and with no thermal expansion. HSE06's was relaxed in r²SCAN with the hybrid's change in the forces and stress added, as found in a supercell of 64 atoms.", "Its harmonic force constants come from moving each atom by ±0.02 Å, in r²SCAN in a supercell of 216 atoms. HSE06's and PBEsol's are those, plus the method's own difference from r²SCAN in 64 atoms. Each supercell has one k-point, away from Γ, and a cutoff of 420 eV. The dipoles' long-range part has VASP's Born charges in PBEsol, and the electronic permittivity in r²SCAN from our DFT code. It's multiplied by 1.06 in HSE06 and 0.84 in PBEsol, as fitted to their distant force constants.", "Its third- and fourth-order constants were fitted to the forces in small, randomly shaken supercells, in r²SCAN and in PBEsol. HSE06 has no fit of its own. It takes r²SCAN's, with the third order multiplied by 0.99, the ratio of the two methods' cubic forces in one shaken supercell.", "The conductivity is the lattice's alone, with three-phonon, four-phonon and natural isotope scattering, and is a mean over directions unless one is named. Relaxation times were summed over a mesh of 29,791 wavevectors, except in the three lowest branches, which our own script summed over 6,000 distinct ones that crowd towards Γ. There the three- and four-phonon rates are interpolated, with the three-phonon ones near Γ calculated on meshes two and four times as fine. For longer waves than were calculated, both are taken to fall as the square of the frequency. What the full solution of the Boltzmann equation adds to the relaxation times' result was taken from a mesh of 9,261 wavevectors, and the tunnelling between branches was added."], "known_error": "This method missed our pass mark against measurements at 300 K. For 11 impurities that give few free carriers, r²SCAN's added thermal resistivity is typically off by a factor of 1.6, either way, where the mark was 1.5. The worst three are off by 2.5 to 3, and the conductivity itself typically by 22%. Of 21 pairs of their samples that differ clearly, 15 are in the right order. A twelfth impurity gave no result. It's much worse for dopants that give free carriers. For five in Si, 3C-SiC and GaN, the measured added resistivity is typically four times r²SCAN's, and can be far more, probably because the carriers' own scattering is left out. So these values aren't those of a crystal with that many free carriers. The change in the force constants is cut off beyond the nearest atoms, in every method alike. Against r²SCAN's own forces for a frozen sound wave, on ten dopants, that put the bonds' part of the scattering off by about 10% in the middle of the acoustic band, and by a typical factor of 1.5 (2.7 at worst) at the lowest frequencies tested, either way. Against published calculations of 12 defects, r²SCAN's added resistivity is within 40% for nine. For three shallow dopants it's about two to four times smaller than theirs, which we haven't explained."}, "results": {"r²SCAN": {"mean_conductivity_at_300_K_without_free_carriers_W_per_m_K": {"pure": 18.3, "1e17 per cm³": 18.2, "1e18 per cm³": 18.0, "1e19 per cm³": 16.5, "1e20 per cm³": 10.3, "1e21 per cm³": 3.79}, "defects_per_cm3_that_lower_it_by": {"a tenth": 1e+19, "half": 1.4e+20}, "with_1e20_defects_per_cm3": {"fall_at_300_K_percent": 43, "added_thermal_resistivity_at_300_K_m_K_per_kW": 42, "other_conductivities_W_per_m_K": {"at 200 K": {"pure": 29.7, "with_defects": 13.8}, "at 400 K": {"pure": 12.8, "with_defects": 8.18}, "at 600 K": {"pure": 7.64, "with_defects": 5.65}, "with boundaries that limit free paths to 20 nm, at 300 K": {"pure": 3.06, "with_defects": 2.33}, "with boundaries that limit free paths to 100 nm, at 300 K": {"pure": 6.65, "with_defects": 4.25}, "with boundaries that limit free paths to 1000 nm, at 300 K": {"pure": 13.0, "with_defects": 7.51}}, "below_which_half_of_the_heat_is_carried_by_relaxation_times_at_300_K": {"frequency_THz": {"pure": 1.0}, "free_path_nm": {"pure": 380}}, "mean_scattering_rates_of_phonons_at_300_K_per_ns": {"0.5 THz": {"by_the_defects": 0.29, "in_the_pure_crystal": 3.7}, "1 THz": {"by_the_defects": 6.4, "in_the_pure_crystal": 6.8}, "1.5 THz": {"by_the_defects": 32, "in_the_pure_crystal": 49}, "2 THz": {"by_the_defects": 50, "in_the_pure_crystal": 67}}}, "lowest_resonance": {"frequency_THz": 2.4}, "the_neighbours_of_the_empty_site": [{"to": "4 Te", "distance_Å": 2.48}], "Zn's_neighbours_in_the_pure_crystal": [{"to": "4 Te", "distance_Å": 2.65, "stretching_constant_eV_per_Å2": 3.4}]}, "HSE06": {"mean_conductivity_at_300_K_without_free_carriers_W_per_m_K": {"pure": 17.5, "1e17 per cm³": 17.5, "1e18 per cm³": 17.2, "1e19 per cm³": 15.4, "1e20 per cm³": 9.0, "1e21 per cm³": 3.19}, "defects_per_cm3_that_lower_it_by": {"a tenth": 8.1e+18, "half": 1.1e+20}, "with_1e20_defects_per_cm3": {"fall_at_300_K_percent": 48, "added_thermal_resistivity_at_300_K_m_K_per_kW": 54, "other_conductivities_W_per_m_K": {"at 200 K": {"pure": 28.4, "with_defects": 11.9}, "at 400 K": {"pure": 12.2, "with_defects": 7.22}, "at 600 K": {"pure": 7.27, "with_defects": 5.09}, "with boundaries that limit free paths to 20 nm, at 300 K": {"pure": 2.95, "with_defects": 2.18}, "with boundaries that limit free paths to 100 nm, at 300 K": {"pure": 6.41, "with_defects": 3.86}, "with boundaries that limit free paths to 1000 nm, at 300 K": {"pure": 12.5, "with_defects": 6.64}}, "below_which_half_of_the_heat_is_carried_by_relaxation_times_at_300_K": {"frequency_THz": {"pure": 1.0}, "free_path_nm": {"pure": 390}}, "mean_scattering_rates_of_phonons_at_300_K_per_ns": {"0.5 THz": {"by_the_defects": 0.39, "in_the_pure_crystal": 3.7}, "1 THz": {"by_the_defects": 9.3, "in_the_pure_crystal": 6.9}, "1.5 THz": {"by_the_defects": 43, "in_the_pure_crystal": 51}, "2 THz": {"by_the_defects": 56, "in_the_pure_crystal": 69}}}, "lowest_resonance": {"frequency_THz": 2.4}, "the_neighbours_of_the_empty_site": [{"to": "4 Te", "distance_Å": 2.5}], "Zn's_neighbours_in_the_pure_crystal": [{"to": "4 Te", "distance_Å": 2.66, "stretching_constant_eV_per_Å2": 3.4}]}, "PBEsol": {"mean_conductivity_at_300_K_without_free_carriers_W_per_m_K": {"pure": 21.6, "1e17 per cm³": 21.6, "1e18 per cm³": 21.3, "1e19 per cm³": 18.7, "1e20 per cm³": 10.3, "1e21 per cm³": 3.63}, "defects_per_cm3_that_lower_it_by": {"a tenth": 6.9e+18, "half": 8.9e+19}, "with_1e20_defects_per_cm3": {"fall_at_300_K_percent": 52, "added_thermal_resistivity_at_300_K_m_K_per_kW": 51, "other_conductivities_W_per_m_K": {"at 200 K": {"pure": 36.4, "with_defects": 13.6}, "at 400 K": {"pure": 14.7, "with_defects": 8.28}, "at 600 K": {"pure": 8.43, "with_defects": 5.78}, "with boundaries that limit free paths to 20 nm, at 300 K": {"pure": 2.9, "with_defects": 2.2}, "with boundaries that limit free paths to 100 nm, at 300 K": {"pure": 6.35, "with_defects": 4.01}, "with boundaries that limit free paths to 1000 nm, at 300 K": {"pure": 13.5, "with_defects": 7.26}}, "below_which_half_of_the_heat_is_carried_by_relaxation_times_at_300_K": {"frequency_THz": {"pure": 0.91}, "free_path_nm": {"pure": 560}}, "mean_scattering_rates_of_phonons_at_300_K_per_ns": {"0.5 THz": {"by_the_defects": 0.39, "in_the_pure_crystal": 3.5}, "1 THz": {"by_the_defects": 9.1, "in_the_pure_crystal": 6.1}, "1.5 THz": {"by_the_defects": 38, "in_the_pure_crystal": 62}, "2 THz": {"by_the_defects": 49, "in_the_pure_crystal": 83}}}, "lowest_resonance": {"frequency_THz": 2.3}, "the_neighbours_of_the_empty_site": [{"to": "4 Te", "distance_Å": 2.42}], "Zn's_neighbours_in_the_pure_crystal": [{"to": "4 Te", "distance_Å": 2.63, "stretching_constant_eV_per_Å2": 3.7}]}}, "agreement": "At 300 K, 1e20 of these defects per cm³ lower the mean conductivity by 43% in r²SCAN, 48% in HSE06 and 52% in PBEsol. So the methods roughly agree on the added resistivity, whose largest value is 1.28 times the smallest. The lowest resonance is at 2.4 THz in r²SCAN, 2.4 THz in HSE06 and 2.3 THz in PBEsol.", "structure": {"host": {"cell_in_Å": {"r²SCAN": {"a": 6.114}, "HSE06": {"a": 6.138}, "PBEsol": {"a": 6.071}}, "sites_in_r²SCAN": [["Zn", "4a", 0.0, 0.0, 0.0], ["Te", "4c", 0.25, 0.25, 0.25]], "starting_structure": "a measured one from the Crystallography Open Database"}, "nearby_atoms_in_r²SCAN_in_Å_from_the_empty_site_with_x_along_a_and_y_in_the_plane_of_a_and_b": [["Te", -1.43, -1.43, 1.43], ["Te", 1.43, 1.43, 1.43], ["Te", -1.43, 1.43, -1.43], ["Te", 1.43, -1.44, -1.43], ["Zn", 2.99, 2.99, 0.09], ["Zn", -2.99, -2.99, 0.09], ["Zn", -0.09, 2.99, -2.99], ["Zn", 2.99, 0.09, 2.99], ["Zn", -0.09, -2.99, 2.99], ["Zn", 2.99, -0.09, -2.99], ["Zn", -2.99, -0.09, 2.99], ["Zn", -3.0, 0.09, -2.99], ["Zn", 3.0, -3.0, -0.09], ["Zn", 0.09, -3.0, -3.0], ["Zn", -2.99, 2.99, -0.09], ["Zn", 0.09, 2.99, 2.99]]}, "notes": {"on all the methods": ["These values are for this defect alone, spread at random, with no clusters or precipitates. The higher concentrations may be far more than the crystal can dissolve.", "A charged defect comes with free carriers or with other defects that balance its charge, and their own scattering is left out, as is any heat that carriers conduct. For a shallow dopant, the free carriers can scatter more than the dopant does.", "The charge's pull on the ions is included only within the supercell. In 16 tests in r²SCAN, carrying it on to 11 Å by Coulomb's law typically raised the added resistivity by about 10% (from −4 to +21%), so it's probably a little low here, unless other charges screen that pull. The rates at the lowest frequencies typically rose by half, and at most nearly threefold, while some others fell. In 56 more tests it moved the lowest resonance by over 10% in about a tenth, and at most by a factor of two.", "Spin–orbit coupling is left out.", "In r²SCAN, the added resistivity at 1e20 per cm³ changes by 0.94% without the finest mesh of wavevectors, by relaxation times, and by 12% if the second neighbours' own force constants come from the strain alone.", "The pure crystal's own force constants and scattering rates were calculated once beforehand, in 942 core-hours, which the runs below leave out.", "VASP prints its BRMIX warning once in a charged cell's first, rough run, since that starts from neutral atoms' density. That one is harmless."], "on PBEsol": ["Left free, it lost some of the symmetry of r²SCAN's structure in the small supercell, but gained under 1 meV by that. The single k-point lacks that symmetry too and is the likely cause, so it was relaxed again with the symmetry held, and that is the structure used."]}, "run_times": ["r²SCAN relaxation in VASP, 8 runs (63 to 215 atoms): 824 to 5,081 s each on 32 vCPUs (AMD EPYC, Intel Xeon).", "r²SCAN relaxation in VASP (63 atoms): 358 s on 16 vCPUs (Intel Xeon).", "r²SCAN force constants in VASP (63 atoms): 4,309 s on 16 vCPUs (AMD EPYC).", "the change in the force constants, and the supercell's stability, 8 runs: 1 to 2 s each on 4 vCPUs (AMD EPYC, Intel Xeon).", "r²SCAN force constants in VASP (215 atoms): 6,644 s on 32 vCPUs (Intel Xeon).", "the T-matrix, and the Boltzmann equation in phono3py, 3 runs: 247 to 302 s each on 16 vCPUs (AMD EPYC, Intel Xeon).", "the scattering's phase shifts, for any resonances, 3 runs: 82 to 109 s each on 16 vCPUs (AMD EPYC, Intel Xeon).", "HSE06 relaxation in VASP (63 atoms): 1,047 s on 32 vCPUs (Intel Xeon).", "HSE06 force constants in VASP (63 atoms): 2,366 s on 32 vCPUs (AMD EPYC).", "PBEsol relaxation in VASP, 2 runs (63 atoms): 520 to 545 s each on 16 vCPUs (Intel Xeon).", "PBEsol force constants in VASP (63 atoms): 375 s on 16 vCPUs (AMD EPYC)."]}